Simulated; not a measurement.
{"subject": "Si₃Ge with N on 4.17% of the Si sites (1.5×10²¹ cm⁻³)", "series": ["Dopants on 4.17% of the Si sites of Si₃Ge (1.5×10²¹ cm⁻³)", "N on Si in Si₃Ge"], "host": {"name": "Si₃Ge", "space_group": "P-4m2", "conventional_vectors_ang": {"a": [0.0, -3.886, 0.0], "b": [3.886, 0.0, 0.0], "c": [0.0, 0.0, 5.493]}, "about": "Its lattice was relaxed beforehand in our DFT code, with r²SCAN. It's an ordered model of an alloy whose real crystals are usually disordered.", "conduction_edge_at": "M", "valence_edge_at": "Γ"}, "cell": {"about": "One neutral dopant in a periodic cell with the undoped lattice, so the dopants form an ordered array, all of them substitutional, with no pairs, clusters or compensating defects. It doesn't show whether so much can be dissolved, or how much of it would be active in a real sample. In particular, one neutral dopant can't form a negative DX centre by taking another's electron.", "formula": "Ge8Si23N", "nearest_dopants_apart_ang": 9.5, "vectors_ang": [[0.0, 7.771, 5.493], [7.771, 0.0, -5.493], [0.0, 7.771, -5.493]]}, "structure": {"method": "r²SCAN in VASP 6.6.1 (our patched build), on a k-mesh of 3×3×3, through Γ, with our own optimiser. PBEsol first relaxed 12 starts with no symmetry in a cell of 64 atoms: the dopant on each of the 2 distinct sites, and on the best one or two, with its neighbours moved out or in, with a bond broken in either of two ways, and shaken. r²SCAN then relaxed the lowest few there, each with the symmetry that it nearly had, and the best once more with no symmetry and a bond stretched. The lowest, and up to three others that might be lower at this concentration, were then relaxed in this cell. A form with less symmetry is taken only if it's lower by about 0.03 eV. In r²SCAN, a dopant whose valence differs from the replaced atom's began with a moment, and unless one is given lost it, or was lower without it. A hybrid's own relaxation, which wasn't run, might trap a carrier that this leaves free.", "site": "Si 1c, beside 4 Si", "point_group": "m", "keeps_the_site's_symmetry": false, "dopant's_move_ang": 0.59, "bonds_ang": ["Si 1.851", "Si 1.858", "Si 1.858", "Si 3.125"], "moment_bohr_magnetons": 1.0, "the_replaced_atom's_bonds_ang": ["Si 2.362", "Si 2.362", "Si 2.362", "Si 2.362"], "atoms_near_the_dopant_ang": ["N 0.000 0.000 0.000", "Si 1.259 0.000 -1.356", "Si -0.364 -1.604 0.864", "Si -0.364 1.604 0.863", "Si -2.584 0.000 -1.757", "Si 3.376 0.000 -0.302", "Ge 1.450 1.918 2.402", "Ge 1.450 -1.918 2.402", "Ge 1.398 -1.886 -2.966", "Ge 1.398 1.885 -2.966", "Si -0.465 3.751 -0.336", "Si -0.465 -3.751 -0.336", "Ge -2.352 -1.860 2.333", "Ge -2.352 1.860 2.333", "Si 3.397 -1.955 1.013", "Si 3.397 1.955 1.012", "Si 1.431 0.000 3.832"], "other_forms": [{"energy_over_it_eV": 0.25, "site": "Si 1c, beside 4 Si", "point_group": "-42m", "keeps_the_site's_symmetry": true, "dopant's_move_ang": 0.0, "bonds_ang": ["Si 2.045", "Si 2.045", "Si 2.045", "Si 2.045"]}], "notes": ["Another site or form lies close, and the other methods might prefer it."]}, "lattice_strain": {"method": "r²SCAN in VASP 6.6.1 (our patched build): the doped cell's stress, less the undoped cell's and corrected for the plane waves' cutoff and the forces left on its atoms, over the host's stiffness. This is the strain that would free the cell, to first order, averaged over the dopant's orientations. It includes the free carriers' own effect. The bands below are at the undoped lattice, and the gap's further change is the undoped host's under this strain, in r²SCAN.", "known_error": "Against measured lattices, for 17 dopants in Si, Ge, diamond, GaAs, GaSb and two oxides, the median error in the strain over the dopants' density was 0.25 Å³, or 9%, with every sign right, which passed our check. In those oxides, Nb's in SrTiO₃ was 1% too large, and Sn's in In₂O₃ 37% too small. It has no layered host.", "mean_linear_strain_percent": -0.88, "by_axis_percent": {"across c": -0.846, "along c": -0.949}, "linear_strain_over_the_dopants'_density_ang3": -5.84, "gap's_further_change_eV": -0.047}, "bands": {"method": "Each method is a self-consistent run in VASP 6.6.1 (our patched build) on the structure above, with a Gaussian smearing of 0.08 eV and no spin–orbit coupling. Our own script unfolds its orbitals by projecting them on the host's Bloch states. A doped cell's band edge is where most of the weight of the host's edge state has gone, so the dopant's own states may lie in the gap beyond it. Where the dopant splits degenerate states, an edge or valley is the mean of those that fold onto one k-point of the cell. Changes are from the same cell with no dopant, and an edge's own shift is against the mean potential at the cores of the host's atoms beyond the dopant's neighbours. A share on an atom is that of the weight within all the atoms' spheres. Carriers count as free where over half of their orbital (or 35%, if that gives a whole number of them) lies on the host's few states nearest the edge, or nearly all on its nearest dozen, and the edge itself holds some. Two filled orbitals that share one such state evenly count as one. The plane waves reach 430 eV, with the PAW files Ge_GW, N_GW and Si_GW.", "known_error": "Which of a dopant's carriers are bound, and its own levels, weren't checked against measurements, and one dopant in a cell can't be a mixture of charge states. Mo on 6.25% of In₂O₃'s In sites has no free electrons here in HSE06, though measured Mo-doped films have 2 to 5×10²⁰ cm⁻³. In our tests on F in ZnO and Al in Si, a cutoff of 620 eV with finer grids moved the meta-GGAs' change of gap, Fermi level and mass by at most 1%. For Al in 54 atoms of Si, a finer k-mesh moved HSE06's by 3%, 1% and under 1%. The array's shape matters. For 147 dopants in two shapes of cell, scaled to one concentration, r²SCAN's change of gap differed by a median of 0.012 eV (28% of it), and for one in ten by over 0.04 eV, or more than its own size.", "HSE06, a screened hybrid": {"k_mesh": "2×2×2, shifted off Γ", "spin": "It was started with a moment, and the array's moments are all parallel. An edge's level is the two spins' mean.", "outcome": "It gives no free carriers.", "moment_bohr_magnetons": {"cell": 1.0, "in_the_dopant's_sphere": 0.05, "in_its_neighbours'": 0.23}, "undoped_gap_eV": 0.905, "gap_change_eV": 0.073, "conduction_edge": {"shift_eV": 0.016, "weight_kept_percent": 93, "on_the_dopant_percent": 0.0, "minority_spin_over_majority_eV": 0.032}, "valence_edge": {"shift_eV": -0.057, "weight_kept_percent": 81, "on_the_dopant_percent": 3.1, "split_in_the_minority_spin_between": [{"shift_eV": -0.121, "weight_percent": 57}, {"shift_eV": 0.005, "weight_percent": 24}], "minority_spin_over_majority_eV": -0.052}, "gap_between_the_cell's_filled_and_empty_bands_at_the_k_points_run_eV": 0.624, "next_valleys": [{"band": "conduction", "at": "0.33 of the way from Γ to Z", "from_the_edge_when_undoped_eV": 0.18, "change_eV": -0.015}], "notes": ["The cell's own gap is narrower than that between these edges, since other states lie between them."]}, "r²SCAN, a meta-GGA": {"k_mesh": "6×6×6, shifted off Γ", "spin": "It was started with a moment, and the array's moments are all parallel. An edge's level is the two spins' mean.", "outcome": "It gives no free carriers.", "moment_bohr_magnetons": {"cell": 1.0, "in_the_dopant's_sphere": 0.06, "in_its_neighbours'": 0.24}, "undoped_gap_eV": 0.553, "gap_change_eV": 0.094, "conduction_edge": {"shift_eV": 0.017, "weight_kept_percent": 93, "on_the_dopant_percent": 0.1, "minority_spin_over_majority_eV": 0.021}, "valence_edge": {"shift_eV": -0.076, "weight_kept_percent": 78, "on_the_dopant_percent": 3.4, "split_in_the_minority_spin_between": [{"shift_eV": -0.126, "weight_percent": 57}, {"shift_eV": -0.017, "weight_percent": 21}], "minority_spin_over_majority_eV": -0.04}, "gap_between_the_cell's_filled_and_empty_bands_at_the_k_points_run_eV": 0.323, "next_valleys": [{"band": "conduction", "at": "0.33 of the way from Γ to Z", "from_the_edge_when_undoped_eV": 0.189, "change_eV": -0.018}], "notes": ["The cell's own gap is narrower than that between these edges, since other states lie between them."]}, "TASK, a meta-GGA made for band gaps": {"k_mesh": "6×6×6, shifted off Γ", "spin": "It was started with a moment, and the array's moments are all parallel. An edge's level is the two spins' mean.", "outcome": "It gives no free carriers.", "moment_bohr_magnetons": {"cell": 1.0, "in_the_dopant's_sphere": 0.06, "in_its_neighbours'": 0.29}, "undoped_gap_eV": 0.756, "gap_change_eV": 0.101, "conduction_edge": {"shift_eV": 0.022, "weight_kept_percent": 93, "on_the_dopant_percent": 0.1, "minority_spin_over_majority_eV": 0.04}, "valence_edge": {"shift_eV": -0.08, "weight_kept_percent": 80, "on_the_dopant_percent": 3.2, "split_in_the_minority_spin_between": [{"shift_eV": -0.139, "weight_percent": 57}, {"shift_eV": -0.022, "weight_percent": 23}], "minority_spin_over_majority_eV": -0.052}, "gap_between_the_cell's_filled_and_empty_bands_at_the_k_points_run_eV": 0.562, "next_valleys": [{"band": "conduction", "at": "0.33 of the way from Γ to Z", "from_the_edge_when_undoped_eV": 0.254, "change_eV": -0.027}], "notes": ["The cell's own gap is narrower than that between these edges, since other states lie between them."]}, "LAK, a meta-GGA made for gaps and bonding": {"k_mesh": "6×6×6, shifted off Γ", "spin": "It was started with a moment, and the array's moments are all parallel. An edge's level is the two spins' mean.", "outcome": "It gives no free carriers.", "moment_bohr_magnetons": {"cell": 1.0, "in_the_dopant's_sphere": 0.07, "in_its_neighbours'": 0.26}, "undoped_gap_eV": 0.929, "gap_change_eV": 0.061, "conduction_edge": {"shift_eV": 0.015, "weight_kept_percent": 93, "on_the_dopant_percent": 0.0, "minority_spin_over_majority_eV": 0.017}, "valence_edge": {"shift_eV": -0.046, "weight_kept_percent": 82, "on_the_dopant_percent": 3.2, "split_in_the_majority_spin_between": [{"shift_eV": -0.133, "weight_percent": 53}, {"shift_eV": 0.175, "weight_percent": 29}], "minority_spin_over_majority_eV": -0.041}, "gap_between_the_cell's_filled_and_empty_bands_at_the_k_points_run_eV": 0.61, "next_valleys": [{"band": "conduction", "at": "0.33 of the way from Γ to Z", "from_the_edge_when_undoped_eV": 0.156, "change_eV": -0.033}], "notes": ["The cell's own gap is narrower than that between these edges, since other states lie between them."]}, "agreement": "The methods agree on the number of free carriers. At the undoped lattice the gap widens in HSE06, r²SCAN, TASK and LAK."}, "run_times": ["PBEsol relaxation of a doped cell in VASP, 12 runs (64 atoms): 324 to 1,067 s each on 8 vCPUs (AMD EPYC, Intel Xeon).", "r²SCAN relaxation of a doped cell in VASP, 4 runs (64 atoms): 698 to 3,271 s each on 32 vCPUs (AMD EPYC, Intel Xeon).", "r²SCAN relaxation of a doped cell in VASP (32 atoms): 880 s on 16 vCPUs (Intel Xeon).", "r²SCAN relaxation of a doped cell in VASP (32 atoms): 486 s on 8 vCPUs (AMD EPYC).", "r²SCAN stress of the doped cell in VASP (32 atoms): 2,027 s on 32 vCPUs (AMD EPYC).", "r²SCAN stress of the undoped cell in VASP (32 atoms): 831 s on 16 vCPUs (Intel Xeon).", "r²SCAN bands of the doped cell in VASP (32 atoms): 1,816 s on 32 vCPUs (AMD EPYC).", "r²SCAN bands of the undoped cell in VASP (32 atoms): 266 s on 16 vCPUs (Intel Xeon).", "TASK bands of the doped cell in VASP (32 atoms): 983 s on 32 vCPUs (AMD EPYC).", "TASK bands of the undoped cell in VASP (32 atoms): 329 s on 16 vCPUs (Intel Xeon).", "LAK bands of the doped cell in VASP (32 atoms): 1,047 s on 32 vCPUs (AMD EPYC).", "LAK bands of the undoped cell in VASP (32 atoms): 446 s on 16 vCPUs (Intel Xeon).", "HSE06 bands of the doped cell in VASP (32 atoms): 864 s on 32 vCPUs (AMD EPYC).", "HSE06 bands of the undoped cell in VASP (32 atoms): 777 s on 16 vCPUs (Intel Xeon)."]}